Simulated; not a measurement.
{"material": "amorphous Sc₀.₇Ge₀.₃O₁.₆₅ on GaN", "family": "amorphous insulators on GaN and silicon carbide", "design": {"channel": "GaN", "host": "Sc", "guest": "Ge", "share": 0.3, "nitrogen": 0}, "what": "one cell of amorphous Sc₀.₇Ge₀.₃O₁.₆₅", "formula": "Sc28Ge12O66", "method": "Quenched from the melt with the learned potential PET-MAD, which also gave the vibrations, and relaxed with its cell in r²SCAN (our DFT code). The gap with vibrations is from one snapshot, so its difference from the gap at rest is noisy. A gap is at Γ. It passes over one filled level for every 20 anions, and up to as many empty ones that are spread over fewer than ten atoms. Our DFT code is version 0.2.0, and VASP is version 6.6.1, in our patched build r10. PET-MAD gives forces in two ways, as the gradient of its energy and by a quicker direct prediction, which needn't agree with it. This cell was quenched with the gradient, and the glasses in the method's own check against measurements with the direct forces. The optical permittivity is from r²SCAN in VASP.", "check_against_measurements": {"summary": "Barriers for holes were compared with 18 photoemission values from three groups, mostly of simple oxides on GaN. A change of insulator within one group's values was 0.63 eV off, against 1.03 eV for predicting no change, but among the metal oxides alone it was hardly better than predicting no change. Barriers for electrons failed the same check (1.6 eV off, no better than no change), and oxynitrides, the interface's own dipole and the other properties are unchecked.", "properties": {"barrier for holes": {"bar": "missed, with an error in a change of 0.63 eV, where 0.5 was allowed and predicting no change gives 1.03", "least_change_taken_as_resolved": "0.65 eV"}}, "failed": {"barrier for electrons": "an error in a change of 1.63 eV, against a bar of 0.50 and 1.60 for predicting no change"}}, "known_limit": "Against 12 measured cases on GaN and SiC, ten of this method's conduction edges were within about 0.8 eV, as often high as low. MgO's was about 3 eV too low, and that of an oxide of Al and Ti 1.5 eV too high. So a change in the barrier for electrons between insulators was no better than predicting none.", "caveats": ["By our own rule, a cell is partly crystallised if its cations' strongest Bragg peak is over half a perfect crystal's. Glassy ones have 0.15 to 0.4 of it, and some lie between.", "The hybrid's gaps of these glasses can miss those of real films by about 2 eV either way. Silica's is 9.9 eV against a measured 8.9 (Afanas'ev and Stesmans, 2000), and MgO's barriers on GaN are 2.3 eV for holes and 0.1 for electrons, against a measured 1.2 and 2.8 (Supardan and colleagues, 2019)."], "quench_ps": 14.4, "partly_crystallised": false, "density_g_cm3": 3.858, "optical_permittivity_zz": 3.726, "gap_ev": {"r2scan": 4.163, "hse06": 5.291, "dielectric_dependent_pbe0": 6.218, "dielectric_dependent_pbe0_with_vibrations": 5.609}, "cations": {"Ge": {"anions_around": 4.417, "median_bond_angstrom": 1.765}, "Sc": {"anions_around": 5.821, "median_bond_angstrom": 2.104}}, "largest_force_left_ev_angstrom": 0.048, "structure_from_learned_potential": {"lattice_angstrom": [[11.142, 0.0, 0.0], [0.0, 11.142, 0.0], [0.0, 0.0, 11.142]], "sites_fractional": [["O", 0.9273, 0.2167, 0.6042], ["O", 0.1762, 0.274, 0.0115], ["O", 0.1595, 0.7152, 0.8335], ["O", 0.2312, 0.0181, 0.4735], ["O", 0.6235, 0.5108, 0.9647], ["O", 0.292, 0.9635, 0.8161], ["Sc", 0.9113, 0.0259, 0.3311], ["Sc", 0.0397, 0.6794, 0.9808], ["Sc", 0.5137, 0.3, 0.4676], ["O", 0.5029, 0.1016, 0.7951], ["Sc", 0.777, 0.4049, 0.0589], ["O", 0.4023, 0.0848, 0.0864], ["O", 0.4236, 0.6473, 0.56], ["Sc", 0.9704, 0.5593, 0.4733], ["Sc", 0.6458, 0.4846, 0.7705], ["O", 0.1002, 0.4976, 0.9649], ["Ge", 0.3508, 0.7496, 0.1855], ["Sc", 0.9293, 0.3147, 0.3116], ["O", 0.0921, 0.055, 0.6989], ["O", 0.4706, 0.8226, 0.2808], ["Ge", 0.7171, 0.5007, 0.3452], ["Ge", 0.1872, 0.1546, 0.3885], ["Sc", 0.4274, 0.0112, 0.2473], ["O", 0.29, 0.1504, 0.2729], ["O", 0.4607, 0.1821, 0.6002], ["O", 0.2893, 0.2343, 0.7338], ["Sc", 0.1569, 0.6483, 0.6555], ["O", 0.2813, 0.8964, 0.1889], ["O", 0.3707, 0.4874, 0.9386], ["O", 0.3596, 0.4247, 0.465], ["Ge", 0.9532, 0.9966, 0.0131], ["O", 0.0823, 0.3534, 0.768], ["O", 0.7924, 0.4263, 0.6909], ["O", 0.3408, 0.6287, 0.291], ["Sc", 0.8065, 0.7238, 0.2204], ["O", 0.3909, 0.2698, 0.9232], ["Ge", 0.6664, 0.929, 0.0621], ["O", 0.7149, 0.2411, 0.0542], ["O", 0.7576, 0.1063, 0.7503], ["Ge", 0.38, 0.5015, 0.6007], ["O", 0.5843, 0.3244, 0.8453], ["O", 0.6154, 0.0169, 0.1797], ["O", 0.4472, 0.7102, 0.82], ["Sc", 0.2226, 0.4949, 0.3585], ["Sc", 0.1102, 0.2258, 0.653], ["Ge", 0.7595, 0.8262, 0.4832], ["Ge", 0.4531, 0.2525, 0.7608], ["O", 0.4373, 0.7103, 0.0561], ["O", 0.4809, 0.9335, 0.6284], ["O", 0.0553, 0.8821, 0.974], ["Sc", 0.5228, 0.7622, 0.6615], ["O", 0.8395, 0.4035, 0.4576], ["Sc", 0.5804, 0.7065, 0.947], ["Sc", 0.421, 0.0149, 0.9264], ["O", 0.9688, 0.1222, 0.926], ["O", 0.9794, 0.9841, 0.1675], ["O", 0.5197, 0.1806, 0.3369], ["O", 0.1668, 0.8308, 0.6164], ["O", 0.741, 0.3816, 0.2427], ["O", 0.208, 0.7051, 0.0848], ["O", 0.4917, 0.3416, 0.1247], ["O", 0.8974, 0.622, 0.8854], ["Sc", 0.1198, 0.9006, 0.794], ["Ge", 0.4976, 0.3935, 0.9766], ["O", 0.7921, 0.9982, 0.9954], ["O", 0.8514, 0.5901, 0.3362], ["O", 0.9554, 0.3756, 0.1375], ["O", 0.195, 0.2583, 0.5005], ["Sc", 0.3298, 0.2496, 0.1197], ["O", 0.8003, 0.8658, 0.3348], ["Ge", 0.1152, 0.9039, 0.4877], ["Sc", 0.9533, 0.4625, 0.8105], ["O", 0.9646, 0.7196, 0.1388], ["Sc", 0.3382, 0.0389, 0.6559], ["O", 0.4929, 0.415, 0.673], ["O", 0.9897, 0.5817, 0.6666], ["O", 0.1469, 0.607, 0.4826], ["O", 0.0418, 0.1619, 0.3298], ["Sc", 0.6175, 0.072, 0.6412], ["O", 0.0905, 0.8345, 0.352], ["O", 0.2678, 0.5126, 0.71], ["Sc", 0.1053, 0.8411, 0.1764], ["O", 0.6447, 0.6211, 0.2619], ["Sc", 0.508, 0.6687, 0.3756], ["O", 0.5957, 0.4721, 0.4401], ["O", 0.8081, 0.1631, 0.31], ["O", 0.7468, 0.9577, 0.5695], ["O", 0.051, 0.4326, 0.369], ["O", 0.6721, 0.2363, 0.5526], ["Sc", 0.7984, 0.1821, 0.9054], ["Sc", 0.2362, 0.3676, 0.8599], ["Sc", 0.6561, 0.2009, 0.2211], ["Ge", 0.1032, 0.3926, 0.0871], ["O", 0.9765, 0.9797, 0.4985], ["Ge", 0.805, 0.3112, 0.5812], ["O", 0.5621, 0.9026, 0.9462], ["O", 0.6196, 0.7562, 0.496], ["O", 0.6724, 0.6738, 0.7589], ["O", 0.9345, 0.8708, 0.7543], ["O", 0.7068, 0.7773, 0.0752], ["Sc", 0.9036, 0.0278, 0.665], ["Sc", 0.8602, 0.7121, 0.729], ["O", 0.2191, 0.4048, 0.194], ["Sc", 0.3114, 0.6566, 0.9278], ["O", 0.8623, 0.7249, 0.5438], ["O", 0.8483, 0.3573, 0.9067]]}, "structure_after_r2scan": {"lattice_angstrom": [[11.142, -0.008, -0.16], [-0.008, 10.806, 0.09], [-0.16, 0.09, 11.391]], "sites_fractional": [["O", 0.9299, 0.2221, 0.5978], ["O", 0.1855, 0.2674, 0.0168], ["O", 0.1605, 0.7159, 0.8369], ["O", 0.2218, 0.0358, 0.4889], ["O", 0.6223, 0.5069, 0.9729], ["O", 0.2931, 0.9692, 0.8187], ["Sc", 0.9133, 0.0247, 0.3296], ["Sc", 0.0393, 0.6826, 0.9831], ["Sc", 0.5153, 0.2937, 0.4587], ["O", 0.5043, 0.096, 0.7825], ["Sc", 0.7824, 0.4127, 0.0581], ["O", 0.3932, 0.0799, 0.0945], ["O", 0.4236, 0.6417, 0.5646], ["Sc", 0.9705, 0.5664, 0.4758], ["Sc", 0.6721, 0.4732, 0.7909], ["O", 0.1066, 0.4957, 0.9629], ["Ge", 0.3478, 0.7444, 0.1873], ["Sc", 0.9295, 0.32, 0.3027], ["O", 0.0856, 0.0612, 0.7042], ["O", 0.4728, 0.8181, 0.2803], ["Ge", 0.7203, 0.5047, 0.3426], ["Ge", 0.1869, 0.1667, 0.3889], ["Sc", 0.4345, 0.0061, 0.2502], ["O", 0.2977, 0.1539, 0.2876], ["O", 0.4592, 0.177, 0.5896], ["O", 0.2937, 0.2347, 0.7225], ["Sc", 0.1627, 0.6484, 0.6608], ["O", 0.2764, 0.8928, 0.2009], ["O", 0.3718, 0.473, 0.9425], ["O", 0.3664, 0.4189, 0.4704], ["Ge", 0.946, 0.005, 0.0123], ["O", 0.0834, 0.3399, 0.774], ["O", 0.7977, 0.4331, 0.6774], ["O", 0.3367, 0.6226, 0.2954], ["Sc", 0.8046, 0.7327, 0.2199], ["O", 0.3972, 0.2483, 0.9163], ["Ge", 0.6627, 0.9329, 0.0551], ["O", 0.7232, 0.2446, 0.0543], ["O", 0.7577, 0.113, 0.7432], ["Ge", 0.381, 0.4919, 0.6056], ["O", 0.591, 0.3119, 0.8517], ["O", 0.6192, 0.0185, 0.173], ["O", 0.4438, 0.7034, 0.8246], ["Sc", 0.2164, 0.4867, 0.3677], ["Sc", 0.1135, 0.2302, 0.6443], ["Ge", 0.7579, 0.8218, 0.4834], ["Ge", 0.4572, 0.2519, 0.7493], ["O", 0.433, 0.7045, 0.0611], ["O", 0.4836, 0.9228, 0.6274], ["O", 0.0524, 0.8909, 0.9756], ["Sc", 0.5275, 0.7492, 0.6678], ["O", 0.8395, 0.4066, 0.449], ["Sc", 0.5727, 0.7042, 0.952], ["Sc", 0.4152, 0.0389, 0.9276], ["O", 0.9579, 0.1408, 0.9337], ["O", 0.964, 0.9799, 0.1643], ["O", 0.5268, 0.1734, 0.3307], ["O", 0.1693, 0.8374, 0.6194], ["O", 0.7487, 0.3916, 0.2352], ["O", 0.2049, 0.7044, 0.0864], ["O", 0.5003, 0.327, 0.1217], ["O", 0.9022, 0.6217, 0.8821], ["Sc", 0.1194, 0.9057, 0.7999], ["Ge", 0.503, 0.3792, 0.9753], ["O", 0.7856, 0.9985, 0.9819], ["O", 0.8484, 0.6065, 0.3434], ["O", 0.9595, 0.373, 0.1262], ["O", 0.1767, 0.2875, 0.4849], ["Sc", 0.3318, 0.2481, 0.134], ["O", 0.7942, 0.8699, 0.3398], ["Ge", 0.1102, 0.9125, 0.4935], ["Sc", 0.9604, 0.4602, 0.8082], ["O", 0.9631, 0.7163, 0.1382], ["Sc", 0.345, 0.0289, 0.6572], ["O", 0.4987, 0.4089, 0.6826], ["O", 0.9963, 0.5804, 0.6704], ["O", 0.1504, 0.6017, 0.4924], ["O", 0.0449, 0.1632, 0.3202], ["Sc", 0.6178, 0.0686, 0.6359], ["O", 0.0826, 0.8521, 0.3552], ["O", 0.2701, 0.5024, 0.7109], ["Sc", 0.1013, 0.842, 0.1811], ["O", 0.643, 0.6275, 0.2614], ["Sc", 0.5081, 0.6594, 0.3784], ["O", 0.5955, 0.4678, 0.427], ["O", 0.8099, 0.1666, 0.308], ["O", 0.745, 0.9512, 0.5741], ["O", 0.041, 0.4537, 0.3523], ["O", 0.6732, 0.2348, 0.5456], ["Sc", 0.7844, 0.1897, 0.8984], ["Sc", 0.2407, 0.3522, 0.8613], ["Sc", 0.6575, 0.2043, 0.2153], ["Ge", 0.109, 0.3892, 0.0853], ["O", 0.9707, 0.9859, 0.5021], ["Ge", 0.805, 0.3153, 0.573], ["O", 0.5493, 0.9092, 0.9487], ["O", 0.6217, 0.7443, 0.4998], ["O", 0.6745, 0.6684, 0.7654], ["O", 0.9363, 0.8722, 0.7563], ["O", 0.705, 0.777, 0.0713], ["Sc", 0.9018, 0.0322, 0.6641], ["Sc", 0.8602, 0.7121, 0.7281], ["O", 0.2174, 0.3988, 0.2004], ["Sc", 0.309, 0.6502, 0.933], ["O", 0.8684, 0.7252, 0.5464], ["O", 0.8222, 0.3783, 0.8911]]}, "run_times": ["r²SCAN and HSE06 on the channel's crystal in our DFT code (4 atoms): 11 s on 16 vCPUs (Intel Xeon).", "melt and quench of the insulator on the channel with PET-MAD, 10 runs (291 atoms): 584 to 1,786 s each on 16 vCPUs (AMD EPYC, Intel Xeon).", "r²SCAN relaxation of the stack in our DFT code, 10 runs (381 atoms): 307 to 1,155 s each on 16 vCPUs (AMD EPYC, Intel Xeon).", "melt, quench and vibrations of the glass with PET-MAD, on its energy's gradient, 6 runs (106 atoms): 1,898 to 2,039 s each on 4 vCPUs (Intel Xeon).", "r²SCAN relaxation of the glass in our DFT code, 6 runs (106 atoms): 82 to 439 s each on 16 vCPUs (AMD EPYC, Intel Xeon).", "levels of the glass in our DFT code, once with HSE06 and twice with dielectric-dependent PBE0, 6 runs (106 atoms): 252 to 472 s each on 16 vCPUs (AMD EPYC, Intel Xeon)."]}